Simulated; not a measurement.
{"formula": "Ti3Pd4Sn2", "space_group": "P-3m1", "property": "magnetic ground state among collinear orders", "method": {"name": "r²SCAN", "program": "dft", "known_error": "On metals with no moment on V to Ni or in an f shell in our tests, it told rightly whether a magnet has a net moment or is an antiferromagnet in 4 of 7, gave moments to 7 of 18 that have no magnetic order, and made weak magnets' moments several times too large. Its competing phases and elements may have used any of our builds. Put on one zero, their energies agreed within 0.13 meV per atom in nine of ten, but about one magnetic run in fifty ended in another state."}, "notes": ["The moments are spins alone, and a site's is that within a sphere whose radius is about 0.4 of its atom's shortest bond.", "A label such as Ti1 counts that element's sites, in the structure's order.", "The values with spin–orbit coupling rest on a further run, with no atom moved and the spins started along c. All the others leave it out.", "The polarisation is averaged over about 0.1 eV.", "r²SCAN can give a metal moments that are too large, or that the real one lacks, and can choose the wrong order."], "caution": "Some of these results are doubtful; see the notes after them.", "values": {"magnetic_order": "ferromagnetic", "kind_of_order_is_decided_in_this_method": false, "net_moment_μB_per_formula_unit": 2.25, "magnetisation_T": 0.18, "site_moments_μB": {"Ti1": 0.06, "Ti2": 0.86, "Pd1": 0.07}, "spin_polarisation_at_fermi_level_percent": 29, "with_spin_orbit": {"sizes_of_spin_moments_μB": {"Ti": {"from": 0.02, "to": 0.86}}, "net_spin_moment_μB_per_formula_unit": 2.19}, "without_it_on_the_same_k_points": {"sizes_of_spin_moments_μB": {"Ti": {"from": 0.02, "to": 0.86}}, "net_spin_moment_μB_per_formula_unit": 2.19}, "list_of_orders": [{"order": "spins opposed in none of the Ti2–Ti2 pairs at 2.84 Å and all at 7.78 Å", "energy_meV_per_magnetic_atom": -0.7}, {"order": "parallel spins", "energy_meV_per_magnetic_atom": 0}, {"order": "spins opposed in 1/6 of the Ti2–Ti2 pairs at 2.84 Å and 5/6 at 7.78 Å", "energy_meV_per_magnetic_atom": 27}, {"order": "spins opposed in 1/3 of the Ti2–Ti2 pairs at 2.84 Å and 2/3 at 7.78 Å", "energy_meV_per_magnetic_atom": 42}]}, "structure": {"cell": {"a": 4.513, "c": 8.472}, "sites": [["Ti", "1a", 0, 0, 0], ["Ti", "2d", "1/3", "2/3", 0.4329], ["Pd", "2c", 0, 0, 0.3355], ["Pd", "2d", "1/3", "2/3", 0.0923], ["Sn", "2d", "1/3", "2/3", 0.7723]], "relaxed_in": "r²SCAN", "starting_structure": "a calculated one from the Alexandria database"}, "ground_state": {"method": "r²SCAN", "program": "dft", "energy_above_hull_meV_per_atom": 51}, "notes_on_the_results": {"notes": ["By their coarse meshes of k-points, the list's energies can be several meV off.", "The magnetic order is undecided, since the lowest states are too close to rank with confidence. One of them has opposed spins and no net moment, and the values are for another.", "This is the lowest state found from ten collinear starts. The list's distances and energies, per magnetic atom, are from rougher runs with fewer k-points, on the structure relaxed from parallel spins. With the full k-points, and relaxed only where that promised a gain, the best other state lies 0.2 meV per magnetic atom higher. The list leaves out further states, from +44 up. The atoms that count as magnetic here are 2/3 of the Ti."]}}